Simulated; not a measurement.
{"formula": "In12Sn2Bi7", "space_group": "P-6", "property": "plasma frequency and Fermi velocity", "method": {"name": "r²SCAN+rVV10", "program": "The DFT code and BoltzTraP2 26.3.1", "known_error": "In our tests on 28 metals, its plasma frequencies missed the measured ones by 13% in the median and were mostly too high, most of all in the magnets Fe and FeSn, at 1.7 and 2.6 times the measured."}, "notes": ["BoltzTraP2 interpolated the bands from 2240 irreducible k-points. The sums over the Fermi surface are at 300 K, without spin–orbit coupling. The plasma frequency is Drude's, unscreened. All electrons are taken to have one mean free path λ, which isn't calculated. Correlations that make electrons heavier are left out."], "caution": "The crystal's structure or ground state is in some doubt; see the notes after the results.", "values": {"plasma_frequency_eV": 4.37, "rms_fermi_velocity_1e5_m_per_s": 6.86, "resistivity_times_mean_free_path_1e-16_ohm_m2": 19.8, "lowest_plasma_frequency_eV": 3.51, "highest_plasma_frequency_eV": 5.73, "resistivity_times_mean_free_path_along_best_axis_1e-16_ohm_m2": 11.9, "resistivity_times_mean_free_path_along_worst_axis_1e-16_ohm_m2": 29.9}, "structure": {"cell": {"a": 14.575, "c": 3.291}, "sites": [["In", "3j", 0.1058, 0.4342, 0], ["In", "3j", 0.4351, 0.1327, 0], ["In", "3k", -0.0977, 0.729, 0.5], ["In", "3k", 0.6141, 0.0985, 0.5], ["Sn", "1a", 0, 0, 0], ["Sn", "1d", "1/3", "2/3", 0.5], ["Bi", "1e", "2/3", "1/3", 0], ["Bi", "3j", 0.1332, 0.6619, 0], ["Bi", "3k", 0.1401, -0.08, 0.5]], "relaxed_in": "r²SCAN+rVV10", "starting_structure": "a calculated one from the Alexandria database"}, "ground_state": {"method": "r²SCAN+rVV10", "program": "dft", "energy_above_hull_meV_per_atom": 104, "magnetic_order": "none"}, "notes_on_the_results": {"notes": ["The plasma frequency is 3.51 eV in the ab plane and 5.73 along c, with a root mean square of 4.37. On their own k-mesh, these sums have 0.45 states per eV and atom at the Fermi level.", "The resistivity times λ is 29.9 × 10⁻¹⁶ Ω m² in the ab plane and 11.9 along c, with a harmonic mean of 19.8.", "The remaining notes are on the crystal's structure and ground state.", "The crystal's relaxation moved far from the starting structure.", "Started from a learned potential's guess instead, DFT relaxes the crystal into another form, with space group P-6 and 28.73 Å³ per atom, which is 12 meV per atom lower, and which the energy above the hull doesn't count."]}, "run_times": {"this_property": ["r²SCAN+rVV10 single point with band energies, 12 runs (21 atoms, 108 k-points): from 41 s (bands at 32 k-points) to 7.9 min (bands at 1,120 k-points) on 16 vCPUs, summing to 43 min.", "BoltzTraP2, band interpolation and Boltzmann transport, 6 runs (21 atoms, 16 bands): from 6 s (32 irreducible k-points) to 34 s (2,240 irreducible k-points) on 4 vCPUs, summing to 82 s.", "Together these used 12 vCPU-hours."]}}